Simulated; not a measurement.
{"formula": "HfZrSi2", "space_group": "P2_1/m", "property": "Bader charges", "method": {"name": "r²SCAN, with Bader's analysis of the density", "program": "our DFT code", "known_error": "In our tests on over 100 crystals, our DFT code's and VASP's mean charges of an element differed by 0.01 e in the median, and by about 0.3 e at most, in perchlorates, where our DFT code's match a calculation with all the electrons."}, "notes": ["A Bader charge is not an oxidation state: in a salt it's usually smaller, and in an alloy it also counts how the atoms share the space.", "Our own script averages the atoms' charges, and gives any maximum of the density on a bond between two like atoms of a non-metal or metalloid to those atoms.", "Electrons between the atoms, as in an electride, count as an atom's unless the density has a maximum there.", "The values leave out spin–orbit coupling."], "values": {"mean_charges_e": {"Hf": 1.36, "Zr": 1.35, "Si": -1.35}, "mean_basin_volumes_Å3": {"Hf": 14.9, "Zr": 14.7, "Si": 19.8}}, "structure": {"cell": {"a": 5.271, "b": 3.784, "c": 6.936, "beta": 90.24}, "sites": [["Hf", "2e", 0.1247, 0.25, 0.3252], ["Zr", "2e", 0.3739, 0.25, 0.8236], ["Si", "2e", 0.6391, 0.25, 0.458], ["Si", "2e", 0.8628, 0.25, 0.9563]], "relaxed_in": "r²SCAN", "starting_structure": "a calculated one from the Open Quantum Materials Database"}, "ground_state": {"method": "r²SCAN", "program": "our DFT code", "energy_above_hull_meV_per_atom": 2, "magnetic_order": "none"}, "run_times": {"this_property": ["Our DFT code, r²SCAN single point with Bader charges (8 atoms, 630 k-points): 9 s on 16 vCPUs (AMD EPYC)."]}}